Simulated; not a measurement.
{"formula": "Ag5BiF8", "space_group": "I-4", "property": "refractive index and optical absorption", "method": {"name": "r²SCAN by independent particles, moved to HSE06's gap, without excitons, local fields, phonons or spin–orbit coupling", "program": "dft", "known_error": "In our tests on 54 crystals with direct gaps over 1.2 eV, it missed the refractive index measured below the gap by 3% on average, while Abbe numbers were about a quarter too high, and absorption near the edge was often only half the measured."}, "notes": ["If p, d or f levels of Bi form a band edge, spin–orbit coupling mixes them, which can brighten a weak or forbidden transition, though not one that parity forbids.", "The onsets share the error of HSE06's gap. In our tests on 80 compounds of Cu or Ag, HSE06 missed the measured gap by 0.35 eV on average, and was usually too narrow.", "The remaining notes are on the crystal's structure and ground state.", "r²SCAN puts Cu's and Ag's filled d levels too high, so such a compound's gap is typically 1 to 2 eV too narrow, and can close."], "structure": {"cell": {"a": 7.301, "c": 7.365}, "sites": [["Ag", "2a", 0, 0, 0], ["Ag", "8g", 0.0927, 0.2504, 0.6635], ["Bi", "2c", 0, 0.5, 0.25], ["F", "8g", 0.0478, 0.3214, 0.9834], ["F", "8g", 0.0706, 0.2009, 0.3345]], "relaxed_in": "r²SCAN", "starting_structure": "a guess, made by putting other elements into another crystal's structure, and relaxing or resizing it with learned potentials"}, "values": {"refractive_index_at_long_wavelengths": 1.88, "electronic_permittivity": 3.52, "refractive_index_at_589_nm": 1.92, "refractive_index_at_589_nm_by_polarisation": {"across c": 1.92, "along c": 1.94}, "birefringence_at_long_wavelengths": 0.015, "birefringence_at_589_nm": 0.019, "abbe_number": 24, "onset_of_direct_absorption_at_1_per_μm_eV": 3.7, "onset_above_band_gap_eV": 0.3, "onset_of_direct_absorption_at_10_per_μm_eV": 4.2, "direct_absorption_at_589_nm_per_μm": 0, "efficiency_of_an_ideal_solar_cell_0.5_μm_thick_by_direct_absorption_percent": 0.5}, "ground_state": {"method": "r²SCAN", "program": "dft", "energy_above_hull_meV_per_atom": 1, "magnetic_order": "none"}, "notes_on_the_results": {"notes": ["Every transition is moved up by 1.41 eV, which makes the least direct gap 3.63 eV, as in HSE06. The band gap in HSE06 is 3.41 eV, and without phonons nothing is absorbed between the two.", "The transition across r²SCAN's least direct gap, at Γ, is weak: its Kane energy 2|p|²/m is 0.02 eV, as a mean over polarisations (0.00 across c and 0.06 along c). No transition at that point up to 3.0 eV higher has a mean Kane energy of 1 eV.", "The polarisations' onsets lie close together: their spread, from where one reaches 1 per μm to where all do, is 0.06 eV.", "Up to 11 eV, the mean ε₂, smoothed by 0.1 eV, has peaks of 1.9 at 4.5 eV, 2.0 at 6.0 eV and 3.0 at 7.6 eV.", "Spin–orbit coupling, which is left out, narrows the band gap by 0.05 eV, but hardly changes the least direct one."]}, "run_times": {"this_property": ["HSE06 single point with band energies (14 atoms, 4×4×4 k-mesh, bands at 1 k-point): 24 s on 16 vCPUs (AMD EPYC).", "r²SCAN single point with independent-particle optics (14 atoms, 96 k-points, 48-point k-mesh for the optics, 126 bands, k·p interpolation between the k-points): 46 s on 4 vCPUs (AMD EPYC).", "r²SCAN single point with independent-particle optics (14 atoms, 96 k-points, 1 k-point for the optics, 21 empty bands): 20 s on 4 vCPUs (AMD EPYC).", "Together these used 11 vCPU-minutes."]}}